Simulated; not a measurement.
{"kind": "a ferroelectric domain wall in a random alloy", "material": "Al₀.₆₆₇Y₀.₃₃₃N", "phase": "wurtzite (P6₃mc), whose non-polar parent has flat hexagonal layers. That phase is assumed, and needn't be the stable one, nor switch in practice", "condition": "on its own relaxed lattice", "wall": "180° wall on (10-10), the zigzag inversion boundary IDB*", "method": "Plane-wave PAW DFT at 0 K, with no applied field and no zero-point energy, in the DFT code, whose builds are named with the runs below. The main method is r²SCAN+rVV10, on whose forces the structures were relaxed. The periodic cell has 216 sites and two walls, and is 26 Å long. It holds one random arrangement (number 2), with the guests spread evenly over the planes, and its lattice is the single domain's, relaxed in the host's shape. The wall's energy is the mean of four walls, from two cells in which the domains have changed places, so that the alloy's local preference for either domain cancels. One wall was then put at four places, 2.9 Å apart, which climbing elastic bands join, with the wall held flat, so that all the rows of atoms in one plane reverse together. A wall that moves row by row meets lower barriers. The learned potential PET-MAD proposed starts and steps. It relaxed 6 shaken copies of each single domain, 11 of each place of the wall and several starting paths for each band, and DFT tried the lowest. A copy of a single domain in which a row had reversed wasn't counted, though in a rich alloy one can be lower. The values in r²SCAN, PBEsol, LDA and HSE06 are single points on the main method's structures, stretched as each one's lattice of the pure host is, which tend to agree better than separate relaxations would. In a rich alloy the pure host's stretch leaves the other methods under stress. The DFT code's energies are on a shifted 2×2×1 k-mesh, at a cutoff of 540 eV (510 in HSE06). Its search for lower electronic states was on for each of those points, which were closed shells, without spin.", "numerical_checks": "One arrangement in a small cell is only a sample. Along one series of AlScN the wall's energy strayed from a smooth trend by up to about 20%. Barriers hold only for the cell that is named, since in AlN eight lone defects' effects on one changed by 100% of their mean size, on average, in a cell of twice the area.", "series": ["The 180° wall on (10-10), the zigzag inversion boundary IDB*, in AlN alloyed with Y, in arrangement 2, changing the share of its Al that is replaced", "The 180° wall on (10-10), the zigzag inversion boundary IDB*, in AlN with about 33% of its Al replaced, in arrangement 2, changing the guests"], "lab_check": "No measured barrier or binding energy was found, nor any directly measured wall energy, so those are unchecked. The main method met five of six marks on walls' structure and gap, which were set beforehand. At GaN's (10-10) wall one domain's Ga layers lie 7.5 pm along c from the other's N layers, against a measured 8 ± 1 (7% less), and the wall expands by 4.7 pm, against 0 ± 4, which is the miss (1.7% of the planes' spacing; Labat et al., doi:10.1021/acsnano.5b03857). That plane is lower than (11-20), as is seen. The gap there is unchanged within 0.4%, where luminescence suggests a fall of 0.55% (arXiv:1607.04036). That met its mark only barely, so small changes of a gap shouldn't be trusted. In GaN with 31% Sc, the steps between facing columns are 2% larger for the metals, and 15% smaller for N, than those imaged in a film that its authors modelled at that share (arXiv:2312.08645).", "wall_energy_mJ_per_m2": {"r²SCAN+rVV10": 53, "r²SCAN": 47, "PBEsol": 58, "LDA": 61, "HSE06": 46}, "mean_barrier_of_the_three_steps_in_both_directions_mJ_per_m2": {"r²SCAN+rVV10": 367, "r²SCAN": 365, "PBEsol": 323, "LDA": 340, "HSE06": 358}, "agreement": "The methods agree on the sign of the wall's energy, and span 25% of the largest value. The methods agree on the sign of the mean barrier to one step of the wall, and span 12% of the largest value.", "frame": "The wall lies in the xy plane, with the domain A above it and B below, and a step moves it upwards, so that B grows. From the non-polar parent, A's cations are shifted against its anions towards +x, and B's towards −x, and at a 90° wall both towards +z as well. A row is a line of atoms along x.", "steps": [{"band": 1, "cations_in_the_rows_that_reverse": {"Y": 4, "Al": 8}, "barrier_upwards_and_downwards_eV": {"r²SCAN+rVV10": [1.955, 2.686], "r²SCAN": [1.942, 2.68], "PBEsol": [1.791, 2.36], "LDA": [1.852, 2.446], "HSE06": [1.925, 2.62]}}, {"band": 2, "cations_in_the_rows_that_reverse": {"Al": 8, "Y": 4}, "barrier_upwards_and_downwards_eV": {"r²SCAN+rVV10": [2.487, 2.118], "r²SCAN": [2.475, 2.115], "PBEsol": [2.135, 1.851], "LDA": [2.216, 1.893], "HSE06": [2.378, 2.069]}}, {"band": 3, "cations_in_the_rows_that_reverse": {"Y": 4, "Al": 8}, "barrier_upwards_and_downwards_eV": {"r²SCAN+rVV10": [2.383, 2.582], "r²SCAN": [2.37, 2.576], "PBEsol": [2.156, 2.269], "LDA": [2.245, 2.377], "HSE06": [2.333, 2.502]}}], "in_r²SCAN+rVV10": {"lattice_Å": {"a": 3.361, "c": 5.123}, "shift_between_the_domains_as_a_share_of_the_pure_host's": 0.902, "wall's_area_in_the_cell_Å2": 103.3, "pure_host's_wall_energy_mJ_per_m2": 257, "bonds_and_charges": {"about": "An ion's neighbours are the counter-ions within 1.27 times the mean of its three shortest bonds.", "in_a_single_domain": {"Al": {"ions_by_number_of_neighbours": {"4": 72}, "shortest_mean_longest_bond_Å": [1.831, 1.931, 2.386], "least_and_most_Bader_charge": [2.45, 2.5]}, "N": {"least_and_most_Bader_charge": [-2.5, -1.85]}, "Y": {"ions_by_number_of_neighbours": {"4": 20, "5": 16}, "shortest_mean_longest_bond_Å": [2.123, 2.281, 2.816], "least_and_most_Bader_charge": [1.92, 2.02]}}, "within_2.9_Å_of_the_walls": {"Al": {"ions_by_number_of_neighbours": {"3": 1, "4": 31}, "shortest_mean_longest_bond_Å": [1.805, 1.922, 2.184], "least_and_most_Bader_charge": [2.4, 2.49]}, "N": {"least_and_most_Bader_charge": [-2.48, -2.04]}, "Y": {"ions_by_number_of_neighbours": {"4": 8, "5": 8}, "shortest_mean_longest_bond_Å": [2.136, 2.288, 2.797], "least_and_most_Bader_charge": [1.91, 2.03]}}}}, "gap_on_the_k-mesh,_which_misses_Γ,_in_a_single_domain_and_with_the_walls_eV": {"r²SCAN+rVV10": [3.32, 3.01], "HSE06": [4.13, 3.77]}, "structure_in_r²SCAN+rVV10": {"about": "The atoms within 2.9 Å of the plane where the domains were joined, in Å.", "cell": [[10.247, 0.0, 0.0], [0.0, 10.084, 0.0], [-0.074, 1.767, 26.26]], "atoms": ["Y -0.103 6.653 -2.081", "N 2.784 6.530 -2.144", "Al -0.341 0.143 -2.131", "N 2.975 0.362 -1.825", "Al -0.309 3.443 -1.929", "N 2.976 3.390 -1.767", "Al 4.768 6.653 -2.139", "N 7.922 6.516 -2.209", "Al 4.855 0.157 -1.841", "N 8.053 0.140 -2.228", "Al 4.854 3.431 -1.953", "N 8.104 3.607 -1.786", "Y 2.619 8.456 -0.945", "N 0.091 8.669 -1.163", "Al 2.234 1.880 -0.992", "N 0.219 1.753 -1.191", "Al 2.361 4.963 -1.017", "N 0.482 4.845 -0.961", "Y 7.398 8.412 -1.224", "N 5.036 8.328 -0.955", "Y 7.700 1.757 -0.782", "N 5.433 1.806 -0.985", "Al 7.301 5.104 -1.091", "N 5.385 5.117 -1.279", "Al 0.157 8.921 0.623", "N 1.877 8.629 1.109", "Al 0.221 1.895 0.776", "N 2.079 2.093 0.883", "Al 0.397 4.939 0.911", "N 2.519 5.020 0.901", "Al 5.466 8.523 0.981", "N 7.391 8.665 0.965", "Al 5.435 1.787 1.023", "N 7.253 1.811 1.479", "Y 5.115 5.218 0.934", "N 7.378 5.067 0.815", "Y 2.769 10.397 1.930", "N -0.479 10.364 1.527", "Al 2.887 3.447 1.923", "N -0.482 3.409 1.553", "Y 2.503 6.847 2.183", "N 0.033 6.298 2.214", "Al 7.893 10.190 1.943", "N 4.866 10.171 1.563", "Al 7.887 3.554 1.869", "N 4.744 3.271 1.989", "Y 7.987 6.778 2.125", "N 4.943 7.155 2.234"]}, "run_times": ["r²SCAN+rVV10 relaxation of the unit cell, with starts or steps proposed by the learned potential PET-MAD, and its Berry phases (4 atoms): 26 s on 8 vCPUs (AMD EPYC).", "r²SCAN+rVV10 relaxations and elastic bands of a clean wall in the DFT code, with starts or steps proposed by the learned potential PET-MAD (36 atoms): 259 s on 8 vCPUs (AMD EPYC).", "r²SCAN+rVV10 single points, with a search for lower electronic states (36 atoms): 39 s on 8 vCPUs (AMD EPYC).", "r²SCAN+rVV10 relaxations of the alloy's two single domains, in the DFT code, with starts or steps proposed by the learned potential PET-MAD (216 atoms): 448 s on 16 vCPUs (AMD EPYC).", "r²SCAN+rVV10 relaxations of the alloy with the wall at one place, in the DFT code, with starts or steps proposed by the learned potential PET-MAD, 5 runs (216 atoms): 218 to 335 s each on 16 vCPUs (AMD EPYC).", "r²SCAN+rVV10 elastic bands of one step of the wall, in the DFT code, with starts or steps proposed by the learned potential PET-MAD, 3 runs (216 atoms): 1,466 to 2,194 s each on 16 vCPUs (AMD EPYC).", "r²SCAN+rVV10 single points, with a search for lower electronic states (216 atoms): 1,159 s on 16 vCPUs (AMD EPYC).", "r²SCAN relaxation of the unit cell, with starts or steps proposed by the learned potential PET-MAD, and its Berry phases (4 atoms): 22 s on 8 vCPUs (AMD EPYC).", "r²SCAN single points, with a search for lower electronic states (216 atoms): 1,357 s on 16 vCPUs (AMD EPYC).", "PBEsol relaxation of the unit cell, with starts or steps proposed by the learned potential PET-MAD, and its Berry phases (4 atoms): 20 s on 8 vCPUs (AMD EPYC).", "PBEsol single points, with a search for lower electronic states (216 atoms): 461 s on 16 vCPUs (Intel Xeon).", "LDA relaxation of the unit cell, with starts or steps proposed by the learned potential PET-MAD, and its Berry phases (4 atoms): 17 s on 8 vCPUs (AMD EPYC).", "LDA single points, with a search for lower electronic states (216 atoms): 248 s on 16 vCPUs (AMD EPYC).", "HSE06 relaxation of the unit cell, with starts or steps proposed by the learned potential PET-MAD (4 atoms): 19 s on 8 vCPUs (AMD EPYC).", "HSE06 single points, with a search for lower electronic states (216 atoms): 162 s on one H200."]}